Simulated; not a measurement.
{"material": "amorphous Si₄₂Ti₃₂Ge₂₆ oxide", "nominal_atomic_percent": {"Ge": 8.67, "O": 66.67, "Si": 14.0, "Ti": 10.67}, "how_its_cells_were_made": "The learned potential PET-MAD-S 1.6 cooled 6 melts of about 100 atoms (starting temperature 3900 to 4200 K) at 86 to 93 K/ps, with its pressure corrected to DFT's, to 45% of their starting temperature, and then to 300 K in a few ps. VASP, in r²SCAN+rVV10 without spin, then relaxed each glass's atoms and volume at 0 K. Springs kept the hot anions from pairing. So fast a quench leaves more disorder than a real glass has, and the composition may really crystallise or unmix.", "cell": "Number 5 of 6. One cell's values scatter about the glass's.", "atoms_in_the_cell": {"Ge": 9, "O": 68, "Si": 14, "Ti": 11}, "structure": {"method": "A learned potential's quench, last relaxed in r²SCAN+rVV10 by our DFT code.", "cubic_cell_side_angstrom": 11.249, "positions_angstrom": {"Ge": [[5.95, 1.0, 5.06], [10.38, 5.38, 8.57], [2.35, 11.05, 6.73], [6.37, 4.27, 5.34], [8.2, 1.19, 3.22], [6.35, 10.29, 7.67], [4.01, 5.16, 9.71], [3.33, 5.81, 1.47], [6.32, 5.65, 0.17]], "O": [[2.2, 9.12, 3.55], [7.29, 2.35, 2.32], [4.42, 1.02, 4.2], [5.08, 9.15, 7.9], [0.73, 6.62, 3.48], [2.02, 9.81, 0.71], [2.82, 1.43, 6.45], [9.1, 0.68, 9.64], [8.85, 0.07, 2.05], [0.73, 10.76, 6.1], [10.68, 10.17, 10.68], [5.02, 9.66, 3.39], [1.75, 4.75, 5.71], [3.74, 8.83, 10.11], [9.19, 8.7, 0.77], [2.72, 10.45, 8.31], [7.72, 9.3, 7.25], [2.75, 1.58, 0.21], [8.87, 3.23, 6.39], [7.2, 0.15, 4.19], [7.63, 6.74, 0.38], [0.42, 7.51, 0.81], [11.05, 9.52, 2.56], [5.73, 0.27, 6.59], [7.16, 1.61, 11.05], [3.4, 10.12, 5.68], [9.03, 6.88, 2.74], [9.33, 2.86, 0.78], [3.09, 5.55, 3.26], [10.49, 4.91, 4.61], [2.42, 2.9, 4.19], [10.17, 6.46, 9.94], [6.58, 4.34, 7.05], [7.56, 5.08, 4.36], [0.36, 3.73, 2.51], [9.49, 1.95, 4.11], [3.04, 6.21, 10.77], [7.65, 2.63, 8.68], [2.53, 4.27, 1.11], [8.87, 7.16, 5.79], [2.76, 7.49, 1.59], [4.21, 3.58, 10.53], [10.43, 10.16, 8.12], [3.2, 6.83, 5.59], [2.58, 0.58, 2.8], [1.65, 3.08, 8.15], [10.48, 3.62, 8.83], [7.08, 4.12, 0.34], [5.23, 7.1, 3.9], [0.71, 3.13, 10.8], [5.09, 5.75, 1.41], [0.14, 2.49, 5.83], [4.18, 2.59, 2.04], [9.61, 0.75, 6.48], [2.76, 7.82, 7.89], [0.32, 1.08, 9.19], [4.76, 4.76, 5.02], [9.66, 9.57, 5.58], [8.7, 5.23, 8.07], [6.56, 2.59, 4.95], [5.65, 5.81, 9.81], [6.94, 8.41, 2.24], [0.13, 0.85, 1.24], [3.4, 5.16, 8.1], [0.47, 6.03, 7.68], [7.08, 8.76, 4.82], [1.02, 8.3, 9.77], [6.66, 0.06, 9.04]], "Si": [[0.52, 2.72, 9.24], [8.01, 3.83, 7.64], [10.44, 10.6, 6.55], [3.44, 3.02, 0.61], [4.07, 6.11, 4.45], [7.61, 1.26, 9.54], [7.7, 2.75, 0.8], [8.31, 8.68, 5.86], [9.82, 2.14, 5.69], [6.07, 8.45, 3.6], [3.58, 9.06, 8.51], [8.2, 7.67, 1.57], [10.47, 11.15, 9.4], [3.39, 1.99, 3.33]], "Ti": [[3.44, 10.31, 3.92], [2.28, 6.25, 7.11], [1.1, 8.08, 2.54], [9.09, 6.02, 4.36], [0.97, 4.82, 3.95], [1.8, 2.95, 6.29], [2.35, 8.12, 10.99], [10.14, 10.35, 1.34], [1.88, 0.26, 1.09], [10.72, 8.01, 10.66], [11.09, 2.77, 1.11]]}}, "density": {"method": "The volume that VASP's r²SCAN+rVV10 gave after the learned potential's quench.", "known_error": "It was 4% from the measured density (root mean square) in 45 oxide glasses and dense films.", "g_per_cm3": 3.1}, "thermal_conductivity": {"method": "Calculated by the harmonic theory of Allen and Feldman, in r²SCAN+rVV10 without spin, by our plane-wave PAW DFT code. That relaxed the cell's atoms again at its volume, to 0.003 eV/Å, and found its force constants by perturbation theory, at 500 eV and Γ. They were interpolated to 4×4×4 wavevectors, with the long-ranged forces of the Born charges. A mode's diffusivity sums its couplings to the others by the heat flux, and we gave that sum's delta function a Gaussian's standard deviation of 1.3 meV, which is four spacings of the lower half of the modes. The modes have Bose–Einstein statistics, and the structure is frozen at every temperature. Anharmonicity, the long free paths of sound waves, any electrons' heat and a film's interfaces are left out.", "known_error": "It usually reads low, and it failed its check on films. For about 55 bulk oxide glasses at room temperature, it gave a median 0.8 of the measured value, and 0.65 to 1.1 for eight in ten. About a quarter of those were measured as diffusivities, which we multiplied by our own heat capacities. For 19 oxide and nitride films the median was 0.8 too, but that range was 0.5 to 1.6, and it predicted the changes between one laboratory's films no better than assuming none. In–Zn and In–Ga–Zn oxides read 0.45 to 0.75, and no oxide of Hf or Zr could be checked. Other temperatures are nearly unchecked, and the cold values can be much lower still, as Si₃N₄'s was at 100 K.", "cautions": ["Some of these results are doubtful; see the notes after them."], "at_300_k_w_per_m_k": 0.818, "along_x_y_and_z_at_300_k_w_per_m_k": [0.78, 0.894, 0.78], "by_temperature_w_per_m_k": {"100 K": 0.451, "150 K": 0.6, "200 K": 0.697, "250 K": 0.766, "300 K": 0.818, "400 K": 0.888, "500 K": 0.932, "600 K": 0.96}, "notes_on_the_results": {"cautions": ["In this cell, some interpolated modes away from Γ are imaginary, and are left out."]}}, "dielectric_response": {"method": "Perturbation theory in r²SCAN+rVV10 by our DFT code, on a shifted 2×2×2 mesh, with the ions' part from the harmonic modes at Γ. One soft mode can dominate that part in a cell.", "known_error": "These weren't themselves checked against measurements. In 356 oxide cells both constants were a median 2% above those of a method in VASP, whose static constant erred by about 25% against measured oxides. That one was 1.6 to 1.8 times too high for five of nine films with much La or Zr, and only 0.4 to 0.6 of the four highest measured constants, those of Nb₂O₅, SrTa₂O₆, LaLuO₃ and a bismuth borate.", "electronic_dielectric_constant": 3.04, "static_dielectric_constant": 7.48, "mean_born_charges_e": {"Ge": 3.62, "O": -1.91, "Si": 3.57, "Ti": 4.33}}, "run_times": ["r²SCAN+rVV10 relaxation, perturbation theory with a field and Allen–Feldman sums in our DFT code (102 atoms): 548 s on 16 vCPUs (AMD EPYC)."]}